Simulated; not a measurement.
{"formula": "PdIn4Ga", "space_group": "I4_1/amd", "property": "electric field gradients and quadrupole couplings", "method": {"name": "r²SCAN", "program": "dft", "known_error": "In our tests on 74 crystals, 83 quadrupole couplings of various elements lay typically 10% from the measured ones, and within 25% four times in five, though small ones can be far off."}, "notes": ["The gradients are for atoms at rest. Vzz is the tensor's principal value of largest size. A coupling is the size of eQVzz/h, for the isotope's tabulated quadrupole moment Q (Stone, IAEA, INDC(NDS)-0833, 2021).", "Spin–orbit coupling is left out, which can move the gradients at and beside In. In our tests it moved some heavy elements' by next to nothing, and Bi's in Bi₂Se₃ by over half."], "caution": "Some of these results are doubtful; see the notes after them.", "values": {"sites": {"Pd": {"Vzz_1e21_V_per_m2": null}, "In": {"Vzz_1e21_V_per_m2": -6.0, "asymmetry": 0.8, "isotope": "115In", "quadrupole_coupling_size_MHz": 112, "highest_NQR_line_MHz": 17.7}, "Ga": {"Vzz_1e21_V_per_m2": 0.47, "asymmetry": 0.0, "Vzz_axis": "along c", "isotope": "69Ga", "quadrupole_coupling_size_MHz": 1.93, "highest_NQR_line_MHz": 0.964}}}, "structure": {"origin_choice": 2, "cell": {"a": 6.539, "c": 12.973}, "sites": [["Pd", "4a", 0, 0.75, 0.125], ["In", "16f", 0.2397, 0, 0], ["Ga", "4b", 0, 0.25, 0.375]], "relaxed_in": "r²SCAN", "starting_structure": "a guess, made by putting other elements into another crystal's structure, and relaxing or resizing it with learned potentials"}, "ground_state": {"method": "r²SCAN", "program": "dft", "energy_above_hull_meV_per_atom": 0, "magnetic_order": "none"}, "notes_on_the_results": {"notes": ["In 10²¹ V/m², Vzz comes out as +0.27 (asymmetry 0.00) at Pd. That isn't given as a value, since it changes much with the k-points.", "At Ga, a coarser mesh of k-points changes the gradient by 12%.", "By Löwdin's projections, Ga's p orbital along the axis of Vzz holds 0.76 electrons, and the two across it 0.77 each on average. These counts move charge from anions to cations, so they compare only between sites with like neighbours, and to about 0.03 electron. In our tests an imbalance of under 0.2 electron followed the gradient poorly.", "At In, a coarser mesh of k-points may change the gradient by up to a quarter, or by 0.04 × 10²¹ V/m² where it is small."]}, "run_times": {"this_property": ["r²SCAN single point with electric field gradients (12 atoms, 800 k-points): 12 s on 16 vCPUs (AMD EPYC).", "r²SCAN single point with electric field gradients (12 atoms, 392 k-points): 19 s on 4 vCPUs (AMD EPYC).", "r²SCAN single point (12 atoms, 392 k-points): 28 s on 4 vCPUs (AMD EPYC).", "Together these used 6.3 vCPU-minutes."]}}